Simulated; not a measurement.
{"material": "amorphous Sc₀.₉Ca₀.₁O₁.₄₅ on GaN", "family": "amorphous insulators on GaN and silicon carbide", "design": {"channel": "GaN", "host": "Sc", "guest": "Ca", "share": 0.1, "nitrogen": 0}, "what": "one cell of amorphous Sc₀.₉Ca₀.₁O₁.₄₅", "formula": "Ca4Sc40O64", "method": "Quenched from the melt with the learned potential PET-MAD, which also gave the vibrations, and relaxed with its cell in r²SCAN (our DFT code). The gap with vibrations is from one snapshot, so its difference from the gap at rest is noisy. A gap is at Γ. It passes over one filled level for every 20 anions, and up to as many empty ones that are spread over fewer than ten atoms. Our DFT code is version 0.2.0, and VASP is version 6.6.1, in our patched build r10. PET-MAD gives forces in two ways, as the gradient of its energy and by a quicker direct prediction, which needn't agree with it. This cell was quenched with the gradient, and the glasses in the method's own check against measurements with the direct forces. The optical permittivity is from r²SCAN in VASP.", "check_against_measurements": {"summary": "Barriers for holes were compared with 18 photoemission values from three groups, mostly of simple oxides on GaN. A change of insulator within one group's values was 0.63 eV off, against 1.03 eV for predicting no change, but among the metal oxides alone it was hardly better than predicting no change. Barriers for electrons failed the same check (1.6 eV off, no better than no change), and oxynitrides, the interface's own dipole and the other properties are unchecked.", "properties": {"barrier for holes": {"bar": "missed, with an error in a change of 0.63 eV, where 0.5 was allowed and predicting no change gives 1.03", "least_change_taken_as_resolved": "0.65 eV"}}, "failed": {"barrier for electrons": "an error in a change of 1.63 eV, against a bar of 0.50 and 1.60 for predicting no change"}}, "known_limit": "Against 12 measured cases on GaN and SiC, ten of this method's conduction edges were within about 0.8 eV, as often high as low. MgO's was about 3 eV too low, and that of an oxide of Al and Ti 1.5 eV too high. So a change in the barrier for electrons between insulators was no better than predicting none.", "caveats": ["By our own rule, a cell is partly crystallised if its cations' strongest Bragg peak is over half a perfect crystal's. Glassy ones have 0.15 to 0.4 of it, and some lie between.", "The hybrid's gaps of these glasses can miss those of real films by about 2 eV either way. Silica's is 9.9 eV against a measured 8.9 (Afanas'ev and Stesmans, 2000), and MgO's barriers on GaN are 2.3 eV for holes and 0.1 for electrons, against a measured 1.2 and 2.8 (Supardan and colleagues, 2019)."], "quench_ps": 14.1, "partly_crystallised": false, "density_g_cm3": 3.587, "optical_permittivity_zz": 4.025, "gap_ev": {"r2scan": 4.213, "hse06": 5.375, "dielectric_dependent_pbe0": 6.115, "dielectric_dependent_pbe0_with_vibrations": 5.956}, "cations": {"Ca": {"anions_around": 5.5, "median_bond_angstrom": 2.353}, "Sc": {"anions_around": 5.8, "median_bond_angstrom": 2.105}}, "largest_force_left_ev_angstrom": 0.029, "structure_from_learned_potential": {"lattice_angstrom": [[11.173, 0.0, 0.0], [0.0, 11.173, 0.0], [0.0, 0.0, 11.173]], "sites_fractional": [["Sc", 0.781, 0.9615, 0.4696], ["O", 0.4138, 0.5131, 0.6972], ["O", 0.9345, 0.2321, 0.1574], ["Sc", 0.1999, 0.4109, 0.3111], ["Sc", 0.3198, 0.6857, 0.7311], ["Sc", 0.1254, 0.421, 0.7289], ["O", 0.1794, 0.4546, 0.5592], ["Sc", 0.4606, 0.5578, 0.2048], ["Sc", 0.8612, 0.9098, 0.1961], ["O", 0.8244, 0.252, 0.9073], ["Sc", 0.7907, 0.3744, 0.2353], ["O", 0.9414, 0.5916, 0.5624], ["Sc", 0.8754, 0.6372, 0.142], ["Sc", 0.5856, 0.8132, 0.2283], ["Sc", 0.8413, 0.3865, 0.7865], ["Sc", 0.5116, 0.0392, 0.4529], ["Sc", 0.0727, 0.7254, 0.6381], ["Sc", 0.1257, 0.7879, 0.1269], ["Sc", 0.4142, 0.4537, 0.8813], ["O", 0.1011, 0.7671, 0.4637], ["O", 0.6245, 0.1818, 0.4728], ["O", 0.155, 0.3961, 0.1381], ["O", 0.3357, 0.6667, 0.5203], ["Sc", 0.2852, 0.9695, 0.6719], ["O", 0.4233, 0.8314, 0.6623], ["O", 0.7507, 0.7658, 0.1781], ["Ca", 0.4061, 0.2549, 0.1026], ["O", 0.8203, 0.5596, 0.3228], ["O", 0.7786, 0.0083, 0.0656], ["O", 0.0679, 0.6327, 0.0341], ["O", 0.0977, 0.2936, 0.4056], ["O", 0.7195, 0.8136, 0.7827], ["O", 0.466, 0.1285, 0.2852], ["O", 0.1888, 0.2436, 0.6884], ["Sc", 0.5362, 0.2953, 0.3668], ["O", 0.4416, 0.8903, 0.3733], ["O", 0.4912, 0.8444, 0.8964], ["O", 0.5448, 0.6787, 0.3451], ["O", 0.8488, 0.8012, 0.4987], ["Sc", 0.3363, 0.9963, 0.2365], ["O", 0.7881, 0.5604, 0.7666], ["Sc", 0.7984, 0.7006, 0.6511], ["O", 0.9925, 0.4414, 0.8704], ["Sc", 0.2264, 0.535, 0.0355], ["Sc", 0.155, 0.0163, 0.9835], ["O", 0.9516, 0.338, 0.6463], ["O", 0.2117, 0.8573, 0.2786], ["Sc", 0.3596, 0.4775, 0.5212], ["O", 0.3712, 0.0793, 0.5505], ["Ca", 0.615, 0.2303, 0.8602], ["O", 0.4153, 0.2726, 0.891], ["O", 0.6169, 0.919, 0.5488], ["Ca", 0.0076, 0.1239, 0.694], ["O", 0.8523, 0.7098, 0.9733], ["O", 0.553, 0.4336, 0.5013], ["Sc", 0.8585, 0.8666, 0.8804], ["O", 0.088, 0.5493, 0.3527], ["O", 0.8462, 0.0912, 0.5751], ["O", 0.342, 0.6306, 0.9065], ["O", 0.9462, 0.7639, 0.7578], ["O", 0.6928, 0.9601, 0.3028], ["O", 0.018, 0.9462, 0.0865], ["Sc", 0.2349, 0.683, 0.3618], ["O", 0.2011, 0.8191, 0.7104], ["O", 0.1333, 0.6034, 0.7544], ["O", 0.5354, 0.6805, 0.0994], ["O", 0.5373, 0.0585, 0.7976], ["O", 0.3355, 0.527, 0.3383], ["Sc", 0.4913, 0.7703, 0.5014], ["Sc", 0.7735, 0.2456, 0.5446], ["Sc", 0.9466, 0.6785, 0.4001], ["Sc", 0.6032, 0.4883, 0.6798], ["O", 0.698, 0.331, 0.6854], ["O", 0.1822, 0.0918, 0.3336], ["Sc", 0.2489, 0.227, 0.8542], ["Sc", 0.0025, 0.4296, 0.4908], ["O", 0.2376, 0.86, 0.0085], ["Sc", 0.571, 0.9041, 0.7376], ["O", 0.8696, 0.4612, 0.0985], ["Sc", 0.2354, 0.186, 0.4963], ["O", 0.9511, 0.0128, 0.8549], ["O", 0.8655, 0.3162, 0.3984], ["O", 0.2814, 0.6647, 0.1583], ["Sc", 0.4418, 0.018, 0.9497], ["Sc", 0.6561, 0.5584, 0.4062], ["O", 0.5983, 0.4498, 0.2694], ["Sc", 0.0105, 0.3541, 0.0363], ["O", 0.2956, 0.0885, 0.0765], ["O", 0.2725, 0.0433, 0.8371], ["Sc", 0.6326, 0.0853, 0.1737], ["O", 0.1375, 0.0242, 0.5653], ["O", 0.9762, 0.7587, 0.2367], ["O", 0.0847, 0.1941, 0.9535], ["O", 0.3954, 0.4544, 0.0741], ["Sc", 0.9957, 0.1792, 0.314], ["O", 0.3473, 0.3126, 0.4154], ["O", 0.4706, 0.9191, 0.1288], ["O", 0.5882, 0.4725, 0.8617], ["Sc", 0.3921, 0.7652, 0.0229], ["Sc", 0.1035, 0.9432, 0.4041], ["Ca", 0.6555, 0.6592, 0.927], ["O", 0.6373, 0.6448, 0.5768], ["O", 0.9378, 0.0061, 0.346], ["O", 0.6747, 0.2422, 0.2328], ["Sc", 0.9032, 0.1187, 0.9941], ["O", 0.2253, 0.41, 0.8838], ["O", 0.5497, 0.137, 0.0301], ["Sc", 0.9812, 0.6198, 0.8744]]}, "structure_after_r2scan": {"lattice_angstrom": [[11.036, 0.067, 0.234], [0.067, 11.273, -0.122], [0.234, -0.122, 11.104]], "sites_fractional": [["Sc", 0.78, 0.9659, 0.4708], ["O", 0.4134, 0.5156, 0.7005], ["O", 0.9361, 0.2354, 0.1518], ["Sc", 0.2068, 0.4131, 0.3193], ["Sc", 0.3226, 0.6921, 0.742], ["Sc", 0.1223, 0.4207, 0.7277], ["O", 0.179, 0.4526, 0.5548], ["Sc", 0.4737, 0.5532, 0.2041], ["Sc", 0.8585, 0.9093, 0.1983], ["O", 0.8213, 0.2421, 0.8917], ["Sc", 0.7947, 0.3679, 0.2294], ["O", 0.9452, 0.5969, 0.5652], ["Sc", 0.8798, 0.6354, 0.1452], ["Sc", 0.5823, 0.8132, 0.23], ["Sc", 0.8306, 0.3912, 0.7889], ["Sc", 0.5129, 0.036, 0.4437], ["Sc", 0.0826, 0.7201, 0.6386], ["Sc", 0.1275, 0.7924, 0.1322], ["Sc", 0.4126, 0.4528, 0.8817], ["O", 0.1037, 0.7731, 0.4661], ["O", 0.6257, 0.1779, 0.4664], ["O", 0.16, 0.3926, 0.1467], ["O", 0.3333, 0.6673, 0.5263], ["Sc", 0.2812, 0.9688, 0.6678], ["O", 0.4197, 0.8346, 0.6605], ["O", 0.7525, 0.764, 0.1867], ["Ca", 0.3942, 0.2538, 0.1001], ["O", 0.8315, 0.5577, 0.3275], ["O", 0.7804, 0.9989, 0.0562], ["O", 0.0695, 0.6321, 0.0431], ["O", 0.0977, 0.2955, 0.4041], ["O", 0.7245, 0.8195, 0.7853], ["O", 0.4641, 0.1257, 0.2818], ["O", 0.1862, 0.2468, 0.6876], ["Sc", 0.54, 0.2927, 0.3633], ["O", 0.4431, 0.8846, 0.3691], ["O", 0.4863, 0.8309, 0.8875], ["O", 0.5474, 0.6747, 0.343], ["O", 0.8499, 0.8076, 0.4996], ["Sc", 0.3297, 0.9995, 0.2337], ["O", 0.7703, 0.561, 0.7542], ["Sc", 0.8016, 0.704, 0.6514], ["O", 0.9824, 0.4489, 0.8662], ["Sc", 0.2304, 0.5353, 0.0499], ["Sc", 0.1465, 0.0094, 0.9745], ["O", 0.9485, 0.3441, 0.6453], ["O", 0.2115, 0.8622, 0.28], ["Sc", 0.3621, 0.4815, 0.523], ["O", 0.3682, 0.0794, 0.5451], ["Ca", 0.6089, 0.2228, 0.8527], ["O", 0.4108, 0.2742, 0.8875], ["O", 0.6133, 0.9186, 0.5446], ["Ca", 0.9977, 0.1286, 0.7023], ["O", 0.8535, 0.7089, 0.9757], ["O", 0.5585, 0.4331, 0.4994], ["Sc", 0.8592, 0.8683, 0.889], ["O", 0.0966, 0.5565, 0.3553], ["O", 0.8397, 0.092, 0.5836], ["O", 0.3378, 0.6257, 0.9156], ["O", 0.9504, 0.7591, 0.7612], ["O", 0.6873, 0.9638, 0.301], ["O", 0.0191, 0.9426, 0.0923], ["Sc", 0.2411, 0.6863, 0.3624], ["O", 0.1977, 0.822, 0.7198], ["O", 0.1449, 0.6016, 0.7549], ["O", 0.5401, 0.6798, 0.0982], ["O", 0.533, 0.0512, 0.7976], ["O", 0.3442, 0.5282, 0.3393], ["Sc", 0.4925, 0.7699, 0.5009], ["Sc", 0.7697, 0.2444, 0.5426], ["Sc", 0.9519, 0.6813, 0.4022], ["Sc", 0.6044, 0.4919, 0.6783], ["O", 0.693, 0.3309, 0.6842], ["O", 0.1798, 0.0926, 0.3355], ["Sc", 0.2455, 0.2264, 0.852], ["Sc", 0.9965, 0.4315, 0.4903], ["O", 0.242, 0.8617, 0.0074], ["Sc", 0.5719, 0.8995, 0.7332], ["O", 0.8751, 0.4602, 0.0965], ["Sc", 0.2333, 0.1891, 0.4982], ["O", 0.9678, 0.007, 0.864], ["O", 0.865, 0.3136, 0.3952], ["O", 0.2831, 0.6691, 0.1648], ["Sc", 0.4337, 0.0101, 0.9501], ["Sc", 0.6606, 0.5584, 0.4053], ["O", 0.6099, 0.447, 0.266], ["Sc", 0.0262, 0.3579, 0.0299], ["O", 0.2881, 0.0861, 0.0753], ["O", 0.2727, 0.0446, 0.8336], ["Sc", 0.6256, 0.081, 0.1655], ["O", 0.1322, 0.029, 0.5684], ["O", 0.9753, 0.7626, 0.241], ["O", 0.0815, 0.1937, 0.9514], ["O", 0.3991, 0.4523, 0.0768], ["Sc", 0.9999, 0.1818, 0.3082], ["O", 0.3508, 0.3139, 0.4147], ["O", 0.4711, 0.918, 0.1235], ["O", 0.5877, 0.4691, 0.8644], ["Sc", 0.3944, 0.7615, 0.0267], ["Sc", 0.0966, 0.947, 0.4086], ["Ca", 0.6579, 0.6591, 0.9221], ["O", 0.6359, 0.6507, 0.5741], ["O", 0.9336, 0.0136, 0.3456], ["O", 0.6765, 0.2358, 0.2229], ["Sc", 0.8985, 0.1258, 0.9943], ["O", 0.2097, 0.4069, 0.8972], ["O", 0.5415, 0.1333, 0.0251], ["Sc", 0.9948, 0.6247, 0.8802]]}, "run_times": ["r²SCAN and HSE06 on the channel's crystal in our DFT code (4 atoms): 11 s on 16 vCPUs (Intel Xeon).", "melt and quench of the insulator on the channel with PET-MAD, 10 runs (292 atoms): 872 to 2,027 s each on 16 vCPUs (AMD EPYC, Intel Xeon).", "r²SCAN relaxation of the stack in our DFT code, 10 runs (382 atoms): 420 to 1,007 s each on 16 vCPUs (Intel Xeon).", "melt, quench and vibrations of the glass with PET-MAD, on its energy's gradient, 6 runs (108 atoms): 3,145 to 6,518 s each on 4 vCPUs (AMD EPYC).", "r²SCAN relaxation of the glass in our DFT code, 6 runs (108 atoms): 77 to 202 s each on 16 vCPUs (AMD EPYC, Intel Xeon).", "levels of the glass in our DFT code, once with HSE06 and twice with dielectric-dependent PBE0, 6 runs (108 atoms): 229 to 616 s each on 16 vCPUs (AMD EPYC)."]}